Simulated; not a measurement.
{"formula": "YCuGe", "space_group": "P6_3/mmc", "property": "orbital make-up of the electronic states", "method": {"name": "r²SCAN, with Löwdin's projections of the states", "program": "our DFT code", "known_error": "In our tests on 61 crystals, our DFT code and VASP agreed within 0.05 eV on a centre and 1 point on a share nine times in ten, but another choice of orbitals often changes a share by 10 to 60% of itself, and typically moves a centre by 0.1 eV, or by 0.3 for an early metal's d and 0.7 for a metal's p."}, "notes": ["Our DFT code projects the states on free atoms' orbitals, made orthogonal by Löwdin's method, and our own script averages over energy, so counts and shares are approximate.", "A shell's centre is the mean energy of the middle 80% of its filled states, over all its element's atoms, and its marks are the means around their 10% and 90% points. Its count includes its share of the bonds, so a formally empty shell has one too.", "Energies are from the Fermi level, and states are counted down to −12 eV, or −17 for Y 4d, Ge 4s and Ge 4p. A shell may have gaps between its marks, so its centre is a mean and needn't be a level. Weight in a distant band can pull a mark far out, and the centre too.", "Densities of states are of both spins, and are converged to about 5%, except beside narrow peaks and in dips. Those at the Fermi level are averaged over about 0.1 eV, so beside a steep edge they take in its tail.", "The rest of the states lies in shells that aren't named, such as most elements' outer s, or in no orbital, as between the atoms. Most metals' empty p shells aren't projected on, so their neighbours' counts and shares take in part of that weight.", "The d shell of Y is wide enough to take in part of the neighbours' states, so its weight in the filled states and at the Fermi level can be too high."], "caution": "The crystal's structure or ground state is in some doubt; see the notes after the results.", "structure": {"cell": {"a": 4.181, "c": 7.581}, "sites": [["Y", "2a", 0, 0, 0], ["Cu", "2c", "1/3", "2/3", 0.25], ["Ge", "2d", "1/3", "2/3", 0.75]], "relaxed_in": "r²SCAN", "starting_structure": "a calculated one from the Open Quantum Materials Database"}, "values": {"filled_shells": {"Y 4d": {"electrons_per_atom": 2.0, "centre_eV": -2.81, "lower_mark_eV": -7.6, "upper_mark_eV": -0.8}, "Cu 3d": {"electrons_per_atom": 9.7, "centre_eV": -3.57, "lower_mark_eV": -4.3, "upper_mark_eV": -2.6}, "Ge 4s": {"electrons_per_atom": 1.4, "centre_eV": -9.11, "lower_mark_eV": -9.9, "upper_mark_eV": -5.4}, "Ge 4p": {"electrons_per_atom": 3.5, "centre_eV": -2.78, "lower_mark_eV": -5.1, "upper_mark_eV": -0.9}}, "states_at_the_fermi_level_per_eV_per_atom": 0.31, "mean_states_per_eV_per_atom_in_ranges_from_the_fermi_level": {"−1.5 to 0 eV": 0.49, "−0.3 to 0 eV": 0.13, "0 to 0.3 eV": 0.59, "0 to 1.5 eV": 0.43}, "shares_at_the_fermi_level_percent": {"Y 4d": 66, "Ge 4p": 14, "Cu 3d": 7, "the rest": 12}, "states_at_the_fermi_level_per_eV_per_atom_of_its_element": {"Y 4d": 0.62, "Cu 3d": 0.066, "Ge 4s": 0.004, "Ge 4p": 0.13}}, "ground_state": {"method": "r²SCAN", "program": "our DFT code", "energy_above_hull_meV_per_atom": 0, "magnetic_order": "none"}, "notes_on_the_results": {"notes": ["Within 1.5 eV of the Fermi level the density of states, per eV and atom and averaged over about 0.1 eV, is highest (1.01) at −1.00 eV. It stays above half of that from −2.58 to −0.78 eV, which reaches beyond those 1.5 eV. Within 1.5 eV of the Fermi level it is lowest (0.098) at −0.20 eV.", "The remaining notes are on the crystal's structure and ground state.", "The crystal's relaxation began in space group Pnma with 12 atoms in the primitive cell, and ended within 0.03 Å of the higher symmetry of space group P6_3/mmc.", "Learned potentials relaxed some other structures of this formula and put them higher, and DFT didn't calculate them, so one may still be lower."]}, "run_times": {"this_property": ["Our DFT code, r²SCAN single point with density of states (6 atoms, 500 k-points, 2,916-point k-mesh for the density of states): 49 s on 4 vCPUs (Intel Xeon)."]}}